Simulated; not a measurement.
{"formula": "Mn2IrTe6", "space_group": "P-31m", "property": "electric field gradients and quadrupole couplings", "method": {"name": "r²SCAN+rVV10", "program": "dft", "known_error": "These runs use the DFT code's usual PAW data, as the ground state did."}, "notes": ["The gradients are for atoms at rest. Vzz is the tensor's principal value of largest size. A coupling is the size of eQVzz/h, for the isotope's tabulated quadrupole moment Q (Stone, IAEA, INDC(NDS)-0833, 2021).", "Spin–orbit coupling is left out, which can move the gradients at and beside Ir and Te. In our tests it moved some heavy elements' by next to nothing, and Bi's in Bi₂Se₃ by over half.", "The gradients are those of the magnetic state, whose order, uneven filling of the orbitals or slight distortion can give a site a gradient or an asymmetry that the structure's symmetry forbids. Where it makes a site's atoms differ, the largest is given. An NQR line leaves out the hyperfine field of that order, which would split it.", "The remaining notes are on the crystal's structure and ground state.", "r²SCAN+rVV10 can give a metal moments that are too large, or that the real one lacks, and can choose the wrong order."], "caution": "Some of these results are doubtful; see the notes after them.", "values": {"sites": {"Mn": {"Vzz_1e21_V_per_m2": 1.09, "asymmetry": 0.0, "isotope": "55Mn", "quadrupole_coupling_size_MHz": 8.68, "highest_NQR_line_MHz": 2.61}, "Ir": {"Vzz_1e21_V_per_m2": 3.69, "asymmetry": 0.0, "Vzz_axis": "along c", "isotope": "191Ir", "quadrupole_coupling_size_MHz": 72.9, "highest_NQR_line_MHz": 36.4}, "Te": {"Vzz_1e21_V_per_m2": -7.46, "asymmetry": 0.83}}}, "structure": {"cell": {"a": 6.862, "c": 5.694}, "sites": [["Mn", "2c", "1/3", "2/3", 0], ["Ir", "1a", 0, 0, 0], ["Te", "6k", 0.3282, 0, 0.2504]], "relaxed_in": "r²SCAN+rVV10", "starting_structure": "a calculated one from the Alexandria database"}, "ground_state": {"method": "r²SCAN+rVV10", "program": "dft", "energy_above_hull_meV_per_atom": 34, "magnetic_order": "antiferromagnetic"}, "notes_on_the_results": {"notes": ["By Löwdin's projections in the DFT code, Ir's d orbitals hold 8.12 electrons, and dxy + dx²−y² − (dxz + dyz)/2 − dz² is +0.02, with z along the axis of Vzz. These counts move charge from anions to cations, so they compare only between sites with like neighbours, and to about 0.03 electron. A positive imbalance makes Vzz more positive, but uneven p orbitals, which aren't counted, often outweigh it.", "The gradient at Ir is less sure than the known error says.", "At Mn and Te, a coarser mesh of k-points may change the gradient by up to a quarter, or by 0.04 × 10²¹ V/m² where it is small.", "Where the asymmetry is near 1, Vzz's sign and axis say little."]}, "run_times": {"this_property": ["r²SCAN+rVV10 single point with electric field gradients (18 atoms, 600 k-points, spin-polarised): 2.6 min on 16 vCPUs (Intel Xeon).", "r²SCAN+rVV10 single point with electric field gradients on a coarser k-mesh as a check (18 atoms, 245 k-points, spin-polarised): 54 s on 16 vCPUs (Intel Xeon).", "r²SCAN+rVV10 single point (18 atoms, 320 k-points, spin-polarised): 63 s on 16 vCPUs (AMD EPYC).", "Together these used 72 vCPU-minutes."]}}